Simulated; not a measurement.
{"formula": "Li4(O2)9", "space_group": "P2_1/c", "property": "band gap and magnetic moments under pressure", "method": {"name": "r²SCAN, from cells of slightly less and more volume with the shape and atoms relaxed, at 0 K", "program": "dft", "known_error": "In our tests of r²SCAN on nine mostly stiff crystals without moments, the gap's dE/d ln V was on average 1.0 eV from the measured one and its dE/dP 7 meV per GPa, though a soft crystal's error per GPa can be many times that, and those tests say nothing of a magnet's slopes."}, "notes": ["The remaining notes are on the crystal's structure and ground state.", "Where the moments lie on non-metals, the gap in r²SCAN can be far narrower than a hybrid functional's.", "r²SCAN can choose the wrong magnetic order, or give one to a crystal that really has none."], "caution": "Some of these results are doubtful; see the notes after them.", "values": {"gap_slope_with_pressure_meV_per_GPa": -27.4, "gap_slope_with_log_volume_eV": 0.27, "least_direct_gap_slope_with_log_volume_eV": 0.37, "log_moment_slope_with_log_volume": 0.02, "hydrostatic_bulk_modulus_GPa": 9.9}, "structure": {"cell": {"a": 4.718, "b": 12.468, "c": 11.308, "beta": 110.67}, "sites": [["Li", "4e", 0.0414, 0.1179, 0.1938], ["Li", "4e", 0.2861, 0.5498, 0.0978], ["O", "4e", -0.0723, 0.2148, 0.4844], ["O", "4e", 0.1924, 0.767, 0.9542], ["O", "4e", 0.051, 0.4984, 0.4571], ["O", "4e", 0.1318, 0.0035, 0.4191], ["O", "4e", 0.2751, 0.4557, 0.8487], ["O", "4e", 0.335, 0.6207, 0.2688], ["O", "4e", 0.2349, 0.1839, 0.8022], ["O", "4e", 0.4156, 0.1309, 0.7739], ["O", "4e", 0.4091, 0.1483, 0.148]], "relaxed_in": "r²SCAN", "starting_structure": "a guess, made by putting other elements into another crystal's structure, and relaxing or resizing it with learned potentials"}, "ground_state": {"method": "r²SCAN", "program": "dft", "energy_above_hull_meV_per_atom": 93, "band_gap_eV": 0.19, "magnetic_order": "ferromagnetic", "kind_of_order_is_decided_in_this_method": false}, "notes_on_the_results": {"notes": ["With 1% less and more volume (steps of 0.01 in ln V), and the shape and atoms relaxed, in the same magnetic order, the pressure changes by +0.10 and −0.10 GPa, which is a bulk modulus of 9.9 GPa. Each 1% of volume changes a by 0.08%, b by 0.82% and c by 0.07%, and the angles too.", "The r²SCAN gap changes by −3 meV when squeezed and by +3 meV when stretched, so dE/d ln V is 0.27 eV and dE/dP is −27.4 meV per GPa.", "The least direct gap changes by −4 meV when squeezed and by +4 meV when stretched, so its dE/d ln V is 0.37 eV and its dE/dP is −37.4 meV per GPa.", "The integral of the spin density's size, which is 0.66 μB per atom, changes by −0.02% when squeezed and by +0.02% when stretched, so d ln m/d ln V is 0.02. The net moment doesn't change.", "A slope of under 1 eV in the volume is within the method's error, so even its sign is unsure.", "The remaining notes are on the crystal's structure and ground state.", "The crystal's relaxation moved far from the starting structure.", "The magnetic order is undecided, since the lowest states are too close to rank with confidence.", "The gap depends on the order: in r²SCAN and on the same k-points, another state, with opposed spins and no net moment, has a gap that is 0.20 eV wider."]}, "run_times": {"this_property": ["r²SCAN relaxation in a fixed cell, 7 runs (44 atoms, 64 k-points, spin-polarised): from 53 s (2 steps) to 3.2 min (8 steps) on 16 vCPUs, summing to 14 min.", "r²SCAN single point with band energies, 3 runs (44 atoms, 64 k-points, bands at 92 k-points, spin-polarised): 82 to 89 s each on 16 vCPUs (AMD EPYC), summing to 4.3 min.", "Together these used 4.9 vCPU-hours."]}}